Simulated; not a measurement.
{"formula": "BaAgInSn2", "space_group": "I4mm", "property": "electric field gradients and quadrupole couplings", "method": {"name": "r²SCAN", "program": "dft", "known_error": "In our tests on 74 crystals, 83 quadrupole couplings of various elements lay typically 10% from the measured ones, and within 25% four times in five, though small ones can be far off."}, "notes": ["The gradients are for atoms at rest. Vzz is the tensor's principal value of largest size. A coupling is the size of eQVzz/h, for the isotope's tabulated quadrupole moment Q (Stone, IAEA, INDC(NDS)-0833, 2021).", "Spin–orbit coupling is left out, which can move the gradients at and beside In and Sn. In our tests it moved some heavy elements' by next to nothing, and Bi's in Bi₂Se₃ by over half."], "caution": "Some of these results are doubtful; see the notes after them.", "structure": {"cell": {"a": 4.949, "c": 11.728}, "sites": [["Ba", "2a", 0, 0, 0], ["Ag", "2a", 0, 0, 0.3735], ["In", "2a", 0, 0, 0.6064], ["Sn", "4b", 0, 0.5, 0.2547]], "relaxed_in": "r²SCAN", "starting_structure": "a calculated one from the Open Quantum Materials Database"}, "values": {"sites": {"Ba": {"Vzz_1e21_V_per_m2": 2.31, "asymmetry": 0.0, "isotope": "137Ba", "quadrupole_coupling_size_MHz": 13.2, "highest_NQR_line_MHz": 6.6}, "Ag": {"Vzz_1e21_V_per_m2": -2.53, "asymmetry": 0.0}, "In": {"Vzz_1e21_V_per_m2": -7.59, "asymmetry": 0.0, "Vzz_axis": "along c (towards a neighbouring Ag)", "isotope": "115In", "quadrupole_coupling_size_MHz": 142, "highest_NQR_line_MHz": 23.6}, "Sn": {"Vzz_1e21_V_per_m2": -15.7, "asymmetry": 0.24}}}, "ground_state": {"method": "r²SCAN", "program": "dft", "energy_above_hull_meV_per_atom": 6, "magnetic_order": "none"}, "notes_on_the_results": {"notes": ["At In, a coarser mesh of k-points changes the gradient by 5%.", "By Löwdin's projections, In's p orbital along the axis of Vzz holds 0.81 electrons, and the two across it 0.67 each on average. These counts move charge from anions to cations, so they compare only between sites with like neighbours, and to about 0.03 electron. In our tests an imbalance of under 0.2 electron followed the gradient poorly.", "At Ba, Ag and Sn, a coarser mesh of k-points may change the gradient by up to a quarter, or by 0.04 × 10²¹ V/m² where it is small."]}, "run_times": {"this_property": ["r²SCAN single point with electric field gradients (5 atoms, 3,087 k-points): 16 s on 16 vCPUs (AMD EPYC).", "r²SCAN single point with electric field gradients (5 atoms, 1,600 k-points): 25 s on 4 vCPUs (AMD EPYC).", "r²SCAN single point (5 atoms, 600 k-points): 20 s on 4 vCPUs (AMD EPYC).", "Together these used 7.3 vCPU-minutes."]}}